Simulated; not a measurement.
{"reaction": "GeH3(OEt) → GeH3(OH) + C2H4", "what": "Loss of an alkene from OEt in ethoxygermane, in the gas", "ligands": {"OEt": "ethoxo", "OH": "hydroxo"}, "about": "Each species is calculated as one uncharged molecule in vacuum, in its lowest form found, whatever its form in a real solid, liquid or vapour. Molecules are chosen to fill series, and some have never been made.", "series": ["Loss of an alkene from OEt in MH3(OEt), in the gas", "Loss of an alkene from X in GeH3X, in the gas", "Loss of an alkene from OEt in Ge(OEt)Z3, in the gas"], "method": {"program": "The DFT code, in Gaussian basis sets, with all electrons and scalar relativity (X2C).", "structures": "Shapes, conformers and spins were searched with the learned potential OrbMol-v2. The lowest few of each spin were then relaxed in PBE0-D3(BJ), which also gave the harmonic vibrations. That used x2c-TZVPPall on C and H, and the energies' basis on other atoms.", "energies": "Single points on those structures, each with a search for lower electronic states, in x2c-TZVPPall (quadruple zeta from K on) with added diffuse functions, and with no counterpoise correction. Open shells are unrestricted, and so is a singlet where that lowers it. Each species has the spin that is lowest in ωB97M-V, which is the main method. ωB97M(2) is a double hybrid.", "CCSD(T)": "On restricted Hartree–Fock orbitals, in x2c-TZVPPall, plus MP2's change on going to x2c-QZVPPall with added diffuse functions. Hf to Hg instead have cc-pwCVTZ-PP and cc-pwCVQZ-PP, with core potentials. The valence is correlated, with any shells just under it, and the rest is frozen. It isn't extrapolated to a complete basis.", "thermal_terms": "An ideal gas at 1 bar, of rigid rotors with PBE0-D3(BJ)'s unscaled harmonic vibrations. The entropy of modes under about 100 cm⁻¹ is damped by Grimme's formula. Only one conformer counts, so entropies and free energies of floppy molecules are rough. All the methods share these terms, and the spin–orbit shift.", "charges_and_bond_orders": "Intrinsic charges and spin populations come from the DFT code's own form of intrinsic atomic orbitals, and bond orders are Wiberg–Mayer indices in similar orbitals.", "spin_orbit_coupling": "Only degenerate radicals' first-order lowering is counted, from their PBE0 orbitals, or for a free atom from the DFT code's built-in PBE atom."}, "check_against_measurements": "This kind of step is unchecked, as the check had no such case. On 16 measured enthalpies of reductive elimination (of H2, CH4, SiH4 or a halogen, mostly from groups 13 and 14), ωB97M-V is off by a mean of 11 kJ/mol (3.7%), and passes the marks that were set beforehand.", "check_of_the_search": "Of 139 random reactions that were searched again, with 2.5 times the effort and other random starts, 0 of 263 species and 2 of 32 saddles came out over 4 kJ/mol lower. The largest fall in a barrier was 41 kJ/mol (13%). The reaction enthalpies moved by a mean of 0.1 kJ/mol (0.04%). That leaves out 1 whose repeat hadn't ended.", "products_less_reactants": {"enthalpy_at_298_K_kJ_per_mol": {"ωB97M-V": 58.4, "PBE0-D3(BJ)": 70.7, "r²SCAN-D4": 65.1, "ωB97M(2)": 60.3, "CCSD(T)": 54.2}, "agreement": "The 5 values agree on its sign. They span 16 kJ/mol, or 28% of ωB97M-V's.", "its_parts_kJ_per_mol": {"ωB97M-V electronic energy": 69.7, "spin–orbit shift": 0.0, "PBE0-D3(BJ) zero-point energy": -15.2, "heating to 298 K": 3.8}, "PBE0-D3(BJ)_entropy_at_298_K_J_per_mol_K": 156, "ωB97M-V_Gibbs_energy_at_1_bar_kJ_per_mol": {"298 K": 12, "500 K": -21, "700 K": -54}, "D3(BJ)_dispersion's_part_of_PBE0's_value_kJ_per_mol": 6.4}, "barrier": {"path": "One step, in the reactant's spin, in which a hydrogen moves from the alkyl group's second carbon to the ligand's donor atom, whose bond to that group breaks. No other mechanism was searched, and one may be faster.", "search": "It's the lowest found in 16 tries with the learned potential OrbMol-v2, refined in PBE0-D3(BJ). It was followed downhill to both sides in PBE0-D3(BJ) too.", "check_against_measurements": "This kind of step is unchecked, as the check had no such case. A check on 9 measured activation energies (of β-hydride elimination from alkyls of B, Al and Ga, and of the decay of SiH4, Si2H6 and GeH4) missed its marks, as only 5 gave a saddle in PBE0. With ωB97M-V added for such saddles, 9 of the same cases give one, and ωB97M-V is off by a mean of 10 kJ/mol (6.3%), and most on Si2H6, whose saddle lies under its products. Its changes between like molecules are 83% off, and too few are clear for a verdict.", "from_the_separate_reactants_to_the_saddle_without_tunnelling": {"enthalpy_at_298_K_kJ_per_mol": {"ωB97M-V": 262.2, "PBE0-D3(BJ)": 257.1, "r²SCAN-D4": 243.8, "ωB97M(2)": 263.6, "CCSD(T)": 265.4}, "agreement": "The 5 values agree on its sign. They span 22 kJ/mol, or 8% of ωB97M-V's.", "its_parts_kJ_per_mol": {"ωB97M-V electronic energy": 283.3, "spin–orbit shift": 0.0, "PBE0-D3(BJ) zero-point energy": -21.5, "heating to 298 K": 0.5}, "PBE0-D3(BJ)_entropy_at_298_K_J_per_mol_K": 10, "ωB97M-V_Gibbs_energy_at_1_bar_kJ_per_mol": {"298 K": 259, "500 K": 258, "700 K": 256}, "D3(BJ)_dispersion's_part_of_PBE0's_value_kJ_per_mol": -0.6}, "saddle_in_PBE0-D3(BJ)": {"imaginary_wavenumber_cm⁻¹": 1880, "breaking": [{"bond": "C–H", "length_Å": 1.422, "order": 0.39}, {"bond": "O–C", "length_Å": 1.846, "order": 0.5}], "forming": [{"bond": "O–H", "length_Å": 1.235, "order": 0.4}], "moving_hydrogen's_intrinsic_charge_e": 0.34, "centre's_intrinsic_charge_e": 0.71, "atoms_Å": "Ge 0.000 0.000 0.000; H -1.477 -0.274 -0.273; H 0.618 -1.099 0.865; H 0.779 0.126 -1.316; C 0.766 3.826 0.524; C 1.541 2.723 0.938; O 0.117 1.550 0.881; H 0.898 4.199 -0.484; H -0.114 2.708 0.517; H 0.455 4.549 1.268; H 2.207 2.229 0.239; H 1.781 2.569 1.982"}}, "rates": {"method": "Transition-state theory for this one path, with no tunnelling or recrossing. It's capped where the step or its reverse would outrun the collisions of hard spheres 5 Å across. It's the forward rate alone, in the high-pressure limit, so a small molecule at a reactor's pressure can be far slower, and a surface far faster. The rates aren't checked against measurements, and an error of 10 kJ/mol changes one 8-fold at 300 °C. The methods share their entropies, whose error can be tenfold too, and isn't in the spread.", "200 °C": {"log10_of_the_rate_per_s": {"ωB97M-V": -15.5, "PBE0-D3(BJ)": -14.9, "r²SCAN-D4": -13.4, "ωB97M(2)": -15.6, "CCSD(T)": -15.8}, "spread_across_methods_in_powers_of_ten": 2.4, "in_ωB97M-V": {"set_by": "the saddle", "ΔH_kJ_per_mol": 263, "log10_of_the_prefactor_of_exp(−ΔH/RT)_per_s": 13.6}}, "300 °C": {"log10_of_the_rate_per_s": {"ωB97M-V": -10.3, "PBE0-D3(BJ)": -9.9, "r²SCAN-D4": -8.7, "ωB97M(2)": -10.5, "CCSD(T)": -10.6}, "spread_across_methods_in_powers_of_ten": 2.0, "in_ωB97M-V": {"set_by": "the saddle", "ΔH_kJ_per_mol": 264, "log10_of_the_prefactor_of_exp(−ΔH/RT)_per_s": 13.7}}, "400 °C": {"log10_of_the_rate_per_s": {"ωB97M-V": -6.7, "PBE0-D3(BJ)": -6.3, "r²SCAN-D4": -5.3, "ωB97M(2)": -6.8, "CCSD(T)": -7.0}, "spread_across_methods_in_powers_of_ten": 1.7, "in_ωB97M-V": {"set_by": "the saddle", "ΔH_kJ_per_mol": 264, "log10_of_the_prefactor_of_exp(−ΔH/RT)_per_s": 13.8}}}, "species": [{"species": "GeH3(OEt)", "name": "ethoxygermane", "formula": "C2H8GeO", "spin": "singlet", "starts_relaxed": {"by the learned potential": 24, "by DFT, until clearly higher": 3}, "in_PBE0-D3(BJ)": {"bonds_to_the_centre": [{"ligand": "H", "count": 1, "distances_Å": {"Ge–H": 1.522}, "bond_order": 0.96, "relaxed_force_constant_N_per_m": 278, "ligand's_intrinsic_charge_e": -0.08}, {"ligand": "H", "count": 2, "distances_Å": {"Ge–H": 1.533}, "bond_order": 0.93, "relaxed_force_constant_N_per_m": 263, "ligand's_intrinsic_charge_e": -0.12}, {"ligand": "OEt", "count": 1, "distances_Å": {"Ge–O": 1.775}, "bond_order": 0.79, "relaxed_force_constant_N_per_m": 383, "ligand's_intrinsic_charge_e": -0.44}], "angles_degrees": {"H–Ge–H": [110, 112], "H–Ge–O": [105, 109]}, "centre's_charge_e": {"intrinsic": 0.75, "Bader": 1.68}, "dipole_moment_D": 1.07, "highest_filled_level_eV": -7.69, "orbital_gap_eV": 7.48, "zero_point_energy_kJ_per_mol": 245.4, "entropy_at_298_K_J_per_mol_K": 335, "strongest_harmonic_infrared_bands_[cm⁻¹,km/mol]": [[626, 80], [847, 193], [1144, 117], [2128, 222], [2188, 101]], "atoms_Å": "Ge 0.000 0.000 0.000; H -1.311 -0.507 -0.583; H 0.305 -0.622 1.368; H 1.180 -0.226 -0.953; C 0.398 3.931 0.895; C 0.819 2.488 0.773; O -0.243 1.746 0.211; H 0.154 4.341 -0.086; H -0.485 4.017 1.531; H 1.201 4.529 1.332; H 1.717 2.411 0.143; H 1.085 2.090 1.763"}}, {"species": "GeH3(OH)", "name": "hydroxygermane", "formula": "H4GeO", "spin": "singlet", "starts_relaxed": {"by the learned potential": 24, "by DFT, until clearly higher": 3}, "in_PBE0-D3(BJ)": {"bonds_to_the_centre": [{"ligand": "H", "count": 2, "distances_Å": {"Ge–H": 1.532}, "bond_order": 0.93, "relaxed_force_constant_N_per_m": 265, "ligand's_intrinsic_charge_e": -0.12}, {"ligand": "H", "count": 1, "distances_Å": {"Ge–H": 1.521}, "bond_order": 0.96, "relaxed_force_constant_N_per_m": 279, "ligand's_intrinsic_charge_e": -0.09}, {"ligand": "OH", "count": 1, "distances_Å": {"Ge–O": 1.78}, "bond_order": 0.81, "relaxed_force_constant_N_per_m": 380, "ligand's_intrinsic_charge_e": -0.44}], "angles_degrees": {"H–Ge–H": [110, 112], "H–Ge–O": [104, 110]}, "centre's_charge_e": {"intrinsic": 0.76, "Bader": 1.68}, "dipole_moment_D": 1.49, "highest_filled_level_eV": -8.44, "orbital_gap_eV": 7.97, "zero_point_energy_kJ_per_mol": 96.1, "entropy_at_298_K_J_per_mol_K": 272, "strongest_harmonic_infrared_bands_[cm⁻¹,km/mol]": [[159, 90], [695, 122], [872, 110], [2136, 241], [2191, 94]], "atoms_Å": "Ge 0.000 0.000 0.000; H 0.223 -1.079 -1.064; H 0.047 1.397 -0.600; H -1.320 -0.255 0.734; O 1.348 -0.016 1.163; H 1.429 -0.851 1.625"}}, {"species": "C2H4", "name": "ethylene", "formula": "C2H4", "smiles": "C=C", "spin": "singlet"}], "run_times": ["search over shapes, conformers and spins, with the learned potential OrbMol-v2, 3 runs (6 to 12 atoms): 14 to 49 s each on 4 vCPUs (AMD EPYC).", "PBE0-D3(BJ) relaxations and vibrations, in the DFT code, 3 runs (6 to 12 atoms): 10 to 188 s each on 4 vCPUs (AMD EPYC).", "single points in four functionals, with PBE0's charges and bond orders, in the DFT code, 4 runs (6 to 12 atoms): 17 to 103 s each on 4 vCPUs (AMD EPYC).", "CCSD(T) in a triple-zeta basis, and MP2 in a quadruple-zeta one, in the DFT code, 2 runs (12 atoms): 35 to 38 s each on 16 vCPUs (AMD EPYC).", "CCSD(T) in a triple-zeta basis, and MP2 in a quadruple-zeta one, in the DFT code (6 atoms): 6 s on 8 vCPUs (AMD EPYC).", "CCSD(T) in a triple-zeta basis, and MP2 in a quadruple-zeta one, in the DFT code (6 atoms): 5 s on 4 vCPUs (AMD EPYC).", "search for the saddle point, with the learned potential OrbMol-v2 (12 atoms): 184 s on 4 vCPUs (AMD EPYC).", "PBE0-D3(BJ) saddle search and vibrations, in the DFT code (12 atoms): 400 s on 4 vCPUs (AMD EPYC)."]}